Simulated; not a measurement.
{"formula": "Cu2MgGeTe4", "space_group": "I-42m", "property": "effective masses", "method": {"name": "r²SCAN+rVV10 without spin–orbit coupling or phonons, as the bare bands' conductivity masses, averaged over each edge's carriers at 300 K", "program": "The DFT code and BoltzTraP2 26.3.1"}, "notes": ["A carrier's mass is the harmonic mean over directions.", "The distance to the next band is the least at one k-point, among the states within 0.1 eV of the edge.", "Spin–orbit coupling on its heavy atoms can change the masses markedly.", "Coordinates of k are in the reciprocal axes of the conventional cell.", "The remaining notes are on the crystal's structure and ground state.", "The ground state's two gaps alone don't show whether spin–orbit coupling has inverted the bands.", "r²SCAN+rVV10 puts Cu's and Ag's filled d levels too high, so such a compound's gap is typically 0.6 to 1.1 eV too narrow, and can close.", "With spin–orbit coupling a gap in r²SCAN+rVV10 is usually too narrow, unless the bands are inverted, so it needn't be nearer the real one than the gap without."], "caution": "Some of these results are doubtful; see the notes after them.", "structure": {"cell": {"a": 6.139, "c": 11.889}, "sites": [["Cu", "4d", 0, 0.5, 0.25], ["Mg", "2a", 0, 0, 0], ["Ge", "2b", 0, 0, 0.5], ["Te", "8i", 0.2381, 0.2381, 0.3637]], "relaxed_in": "r²SCAN+rVV10", "starting_structure": "a calculated one from the Alexandria database"}, "values": {"electron_mass_mₑ": 0.33, "electron_masses_by_direction_mₑ": {"in the ab plane": 0.29, "along c": 0.44}, "electron_density_of_states_mass_mₑ": 0.5, "effective_density_of_conduction_states_at_300_K_per_cm3": 8.9e+18, "conduction_bottom_at": "zone-boundary point k = (0.5, 0.5, 0)", "distance_to_the_next_conduction_band_eV": 1.13, "hole_mass_mₑ": 0.51, "hole_masses_by_direction_mₑ": {"in the ab plane": 0.51, "along c": 0.5}, "hole_density_of_states_mass_mₑ": 1.2, "effective_density_of_valence_states_at_300_K_per_cm3": 3.2e+19, "valence_top_at": "Γ", "distance_to_the_next_valence_band_eV": 0.0}, "ground_state": {"method": "r²SCAN+rVV10", "program": "dft", "energy_above_hull_meV_per_atom": 31, "magnetic_order": "none"}, "notes_on_the_results": {"notes": ["The gap of these bands, 0.36 eV, is well under HSE06's with spin–orbit coupling, 0.67, so a light band's mass is probably too light."], "on_the_method": {"known_error": "These bands' gap is far from HSE06's, which our tests don't cover, and a light band's mass can then be off by a factor of two or more."}}, "run_times": {"this_property": ["r²SCAN+rVV10 single point with band energies (8 atoms, 5×5×5 k-mesh, bands at 30 k-points): 34 s on 4 vCPUs (AMD EPYC).", "r²SCAN+rVV10 single point with band energies, 5 runs (8 atoms, 5×5×5 k-mesh): from 16 s (bands at 157 k-points) to 31 s (bands at 320 k-points) on 16 vCPUs (AMD EPYC), summing to 1.9 min.", "BoltzTraP2, band interpolation and Boltzmann transport (8 atoms, 4 bands, 651 irreducible k-points): 19 s on 4 vCPUs (AMD EPYC).", "Together these used 34 vCPU-minutes."]}}